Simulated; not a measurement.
{"formula": "Rb3Co2Cl8", "space_group": "R-3m", "property": "altermagnetism and spin splitting", "method": {"name": "r²SCAN+U+rVV10 (U = 2.3 eV on Co)", "program": "dft", "known_error": "Its classing of a given order agreed with a second analysis for all 137 antiferromagnets in our tests, so it is as sure as the calculated order and structure."}, "notes": ["These values belong to the calculated collinear order, which may well not be the real one, and another order would have others.", "The remaining notes are on the crystal's structure and ground state.", "r²SCAN+U+rVV10 can choose the wrong magnetic order, or give one to a crystal that really has none."], "caution": "The crystal's structure or ground state is in some doubt; see the notes after the results.", "values": {"is_altermagnet": false, "largest_spin_moment_within_a_sphere_μB": 2.71}, "structure": {"cell": {"a": 7.008, "c": 26.606}, "sites": [["Rb", "3a", 0, 0, 0], ["Rb", "6c", 0, 0, 0.2062], ["Co", "6c", 0, 0, 0.4082], ["Cl", "6c", 0, 0, 0.3249], ["Cl", "18h", 0.1627, 0.8373, 0.1043]], "relaxed_in": "r²SCAN+U+rVV10 (U = 2.3 eV on Co)", "starting_structure": "a calculated one from the Alexandria database"}, "ground_state": {"method": "r²SCAN+U+rVV10", "program": "dft", "energy_above_hull_meV_per_atom": 46, "magnetic_order": "antiferromagnetic", "kind_of_order_is_decided_in_this_method": false}, "notes_on_the_results": {"notes": ["In the calculated order, spins are parallel out to 4.89 Å, and opposed in 2/3 of the Co–Co pairs at 5.68 Å and in 2/3 at 7.01 Å. The real crystal's pattern can be another.", "It isn't an altermagnet, since a translation takes one spin's atoms to the other's, which makes the two spins' bands the same at every k-point. None of the orders that were searched is one.", "The remaining notes are on the crystal's structure and ground state.", "The magnetic order is undecided, since the lowest states are too close to rank with confidence.", "In its magnetic order, a distortion strains the crystal by up to 0.7% and shifts atoms by up to 0.04 Å, which is averaged out in the structure that is given.", "The crystal comes out as a metal with its U, which suits insulators: a U favours moments, and an order of charges or orbitals that would open a gap can be missed."]}}